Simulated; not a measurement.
{"formula": "BaAl2Te4", "space_group": "P4/nbm", "property": "point defect", "of": {"defect": "Er on Ba's site"}, "method": {"name": "HSE06 supercell at one k-point, with the atoms held where r²SCAN+rVV10 left them after a search in PBEsol, and corrected for its size, with the 4f electrons of Er held in the core, as many as Er³⁺ has", "program": "VASP 6.6.1, with our DFT code for the band gap and the permittivities, and pydefect 0.10.1 for the correction", "known_error": "This sort of defect wasn't checked systematically, but donors' levels deeper than 0.1 eV were 0.3 eV from measured ones on average, and anion vacancies' 0.5 eV; any level at which the 4f shell of Er gains or loses an electron is missing, and so is any charge that needs one."}, "notes": ["Charges from +1 to −3 were calculated, in a supercell of 56 atoms whose images lie 13.4 Å apart. There, at one mean-value k-point, away from Γ, VASP relaxed 20 defect structures with PBEsol, and then, with r²SCAN+rVV10, the best at each charge that the defect held. A relaxation stops, often at its first step in the second functional, once it is predicted to gain under 4 meV more in the first or 8 meV in the second, and that gain is counted. One that runs out of steps may have up to 50 meV left. The size correction (after Kumagai and Oba) uses a static permittivity of 8.7 to 10.6 by axis.", "The remaining notes are on the crystal's structure and ground state.", "The gap in r²SCAN+rVV10 is typically 20 to 30% too narrow, by our tests.", "With spin–orbit coupling a gap in r²SCAN+rVV10 is usually too narrow, so it needn't be nearer the real one than the gap without."], "caution": "Some of these results are doubtful; see the notes after them.", "structure": {"origin_choice": 2, "cell": {"a": 8.551, "c": 6.709}, "sites": [["Ba", "2a", 0.25, 0.25, 0], ["Al", "2c", 0.75, 0.25, 0], ["Al", "2d", 0.75, 0.25, 0.5], ["Te", "8m", 0.0821, 0.9179, 0.2513]], "relaxed_in": "r²SCAN+rVV10", "starting_structure": "a measured one from the Crystallography Open Database"}, "values": {"stable_charges": null, "transition_levels": null}, "ground_state": {"method": "r²SCAN+rVV10", "program": "our DFT code", "energy_above_hull_meV_per_atom": 0, "magnetic_order": "none"}, "notes_on_the_results": {"notes": ["VASP then ran HSE06 on three of the defect's structures and on the perfect cell, with the atoms held. Those are the states that were stable in r²SCAN or might become so, and the hybrid hasn't tested any other charge. The valence-band top is the perfect cell's highest level, moved by r²SCAN's step from its k-point to the true top, and the gap of 2.3 eV is HSE06's by our DFT code. These values leave out spin–orbit coupling, which narrows the ground state's gap by 0.24 eV.", "Its levels in HSE06 aren't settled, since not every run finished soundly.", "Counting from the valence-band top, the study from r²SCAN+rVV10's energies, in the same gap, has (+1/0) shallow, about 0.051 eV from the conduction-band bottom by a hydrogen-like model.", "These further numbers aren't settled. By HSE06's own states, at +1 and −1, the charge is +1 throughout the gap."]}, "run_times": {"this_property": ["Our DFT code, r²SCAN single point, 2 runs (14 atoms): 11 s (24 k-points) and 13 s (72 k-points) on 4 vCPUs (AMD EPYC).", "Our DFT code, r²SCAN single point with band energies (14 atoms, 24 k-points, bands at 34 k-points): 9 s on 16 vCPUs (AMD EPYC).", "Our DFT code, r²SCAN single point with band energies, 2 runs (14 atoms): 11 s (54 k-points, bands at 4 k-points) and 12 s (24 k-points, bands at 11 k-points) on 4 vCPUs (AMD EPYC).", "Our DFT code, HSE06 single point with band energies (14 atoms, 36 k-points, bands at 1 k-point): 1.8 min on 16 vCPUs (Intel Xeon).", "Our DFT code, r²SCAN DFPT Γ-point phonons, permittivity and Born charges with their ground state (14 atoms, 36 k-points, further k-points of its own for the field's response): 14 min on 4 vCPUs (AMD EPYC 7R32).", "pydefect, finite-size charge corrections, 27 runs: 2 to 3 s each on 4 vCPUs (Intel Xeon), summing to 57 s.", "Its runs, timed or not, include those on the perfect crystal, and the semilocal search for the defect's structures."]}}